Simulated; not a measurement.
{"formula": "Ti3Cu2Au2", "space_group": "I4/mmm", "property": "relaxed structure and formation energy", "method": {"name": "r²SCAN", "program": "our DFT code", "known_error": "On alloys and other crystals with few anions or none in our tests, it missed measured formation enthalpies by 0.05 eV per atom and volumes by 1.5% on average. Its competing phases and elements may have used any of our builds. Put on one zero, their energies agreed within 0.13 meV per atom in nine of ten, but about one magnetic run in fifty ended in another state."}, "notes": ["A learned potential took the relaxation's first steps, and DFT finished it. No distortion of lower symmetry was looked for, except any that an order of spins or orbitals brings, so the crystal may be unstable against one.", "The values with spin–orbit coupling rest on a further run, with no atom moved and the spins started along c. All the others leave it out. In our tests on six compounds, our DFT code and VASP differed by 0.01 eV per atom on average in the coupling's effect on the formation energy.", "The hull is built from a list of measured and predicted phases of these elements, in the same method. Most of those were relaxed by a learned potential and then loosely by DFT, which in a few left the potential's cell as it was.", "In our tests the cohesive energies of 22 transition metals missed by 0.4 eV per atom on average, and a compound carries its elements' errors in proportion.", "The states at the Fermi level are averaged over about 0.1 eV.", "A label such as Ti1 counts that element's sites, in the structure's order.", "The formation energy is relative to ω-Ti (lower in r²SCAN than its usual form), fcc Cu and fcc Au.", "Our list of phases has no other structure of this formula, so none was compared.", "r²SCAN can give a metal moments that are too large, or that the real one lacks, and can choose the wrong order."], "caution": "Some of these results are doubtful; see the notes after them.", "values": {"formation_energy_eV_per_atom": -0.344, "energy_above_hull_meV_per_atom": 0, "cohesive_energy_eV_per_atom": 4.44, "band_gap_eV": 0.0, "states_at_fermi_level_per_eV_per_atom": 0.36, "unenhanced_sommerfeld_coefficient_mJ_per_K2_per_mol_of_atoms": 0.85, "density_g_per_cm3": 10.34, "volume_Å3_per_atom": 15.25, "magnetic_order": "antiferromagnetic", "kind_of_order_is_decided_in_this_method": false, "net_moment_μB_per_formula_unit": 0.0, "formation_energy_with_spin_orbit_eV_per_atom": -0.364, "band_gap_with_spin_orbit_eV": 0.0, "states_at_fermi_level_with_spin_orbit_per_eV_per_atom": 0.36, "dimensions_of_bonding": 3, "is_polar": false, "nearest_neighbours_Å": {"Cu–Cu": 2.63, "Ti–Cu": 2.64, "Cu–Au": 2.71, "Ti–Au": 2.73}, "neighbours": {"Ti1": "8 Cu at 2.64 Å, 2 Au at 2.76 Å and 4 Ti at 3.24 Å", "Ti2": "5 Au (4 at 2.73 and 1 at 3.16 Å), 8 Ti (4 at 2.84 and 4 at 3.24 Å) and 1 Cu at 2.93 Å", "Cu": "1 Cu at 2.63 Å, 5 Ti (4 at 2.64 and 1 at 2.93 Å) and 4 Au at 2.71 Å", "Au": "4 Cu at 2.71 Å and 6 Ti (4 at 2.73, 1 at 2.76 and 1 at 3.16 Å)"}, "shortest_distances_of_other_pairs_Å": {"Au–Au": 3.24}, "lowest_mixture_of_other_formulas": [{"formula": "TiAu", "space_group": "Pmma", "share_of_atoms": 0.571, "formation_energy_eV_per_atom": -0.478, "structure_is_from": "the Materials Project"}, {"formula": "TiCu2", "space_group": "Cmcm", "share_of_atoms": 0.429, "formation_energy_eV_per_atom": -0.129, "structure_is_from": "the Materials Project"}], "energy_above_that_mixture_meV_per_atom": -16}, "structure": {"cell": {"a": 3.24, "c": 20.338}, "sites": [["Ti", "2a", 0, 0, 0], ["Ti", "4e", 0, 0, 0.2911], ["Cu", "4e", 0, 0, 0.4354], ["Au", "4e", 0, 0, 0.1358]], "relaxed_in": "r²SCAN", "before_relaxation": {"source": "a calculated one, made by putting other elements into a structure from the Materials Project or the Crystallography Open Database and relaxing it with the learned potential PET-OMat", "space_group": "I4/mmm", "cell": {"a": 3.27, "c": 20.311}, "sites": [["Ti", "2a", 0, 0, 0], ["Ti", "4e", 0, 0, 0.2907], ["Cu", "4e", 0, 0, 0.4353], ["Au", "4e", 0, 0, 0.1363]]}}, "notes_on_the_results": {"notes": ["The magnetic order is undecided, since the lowest states are too close to rank with confidence."]}, "run_times": {"relaxation_and_ground_state": ["Our DFT code, r²SCAN single point, 9 runs: from 8 s (7 atoms, 288 k-points, light settings) to 41 s (7 atoms, 1,024 k-points, spin-polarised) on 4 vCPUs (AMD EPYC), summing to 2.6 min.", "Our DFT code, r²SCAN single point, 4 runs (spin-polarised): from 15 s (14 atoms, 196 k-points, light settings) to 48 s (28 atoms, 144 k-points, light settings) on 16 vCPUs (AMD EPYC), summing to 1.7 min.", "Our DFT code, r²SCAN relaxation (7 atoms, 400 k-points, spin-polarised, 6 steps): 11 s on 16 vCPUs (AMD EPYC).", "Our DFT code, r²SCAN single point (14 atoms, 144 k-points, spin-polarised, light settings): 77 s on 4 vCPUs (AMD EPYC).", "Our DFT code, r²SCAN single point with band energies (14 atoms, 512 k-points, bands at 126 k-points, spin-polarised): 35 s on 16 vCPUs (AMD EPYC).", "Our DFT code, r²SCAN single point with density of states (14 atoms, 98 k-points, 784-point k-mesh for the density of states, spin-polarised): 16 s on 16 vCPUs (AMD EPYC).", "Our DFT code, r²SCAN+SOC single point with density of states (14 atoms, 98 k-points, 784-point k-mesh for the density of states): 62 s on 16 vCPUs (AMD EPYC).", "Together these used 76 vCPU-minutes."]}}